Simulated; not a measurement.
{"property": "capture of carriers at a defect's level", "host": "crystalline InGaZnO₄, with Ga and Zn ordered in rows", "formula": "InGaZnO4", "space_group": "P2/m", "defect": "N on a site of O next to an interstitial H", "symbol": "N_O–H_i", "level": "(+3/+2)", "lies_on": "site 3 of O's 4 kinds (2 Ga and 2 Zn at a mean 2.03 Å in the crystal)", "series": ["Capture at the levels of N_O–H_i in crystalline InGaZnO₄, with Ga and Zn ordered in rows", "Capture at the (+3/+2) level of N_O in crystalline InGaZnO₄, with Ga and Zn ordered in rows, alone and with a neighbouring defect", "Capture at the (+3/+2) level of H_i in crystalline InGaZnO₄, with Ga and Zn ordered in rows, alone and with a neighbouring defect"], "method": "Every value is calculated by DFT, and not measured, in our plane-wave PAW DFT code. Each is under its method's name: the screened hybrid HSE06; DD-r²SCAN, which is r²SCAN with a share of 1/ε∞ = 0.247 of unscreened exact exchange; the middle-range hybrid HISS; or plain r²SCAN, whose gap is too narrow. The cell has 168 sites, on r²SCAN's lattice, with one mean-value k-point and smooth cutoffs centred on 510 eV (HSE06 and HISS) and 540 eV (DD-r²SCAN and r²SCAN). Each charge's start came from a search of many sites, shapes and spins in r²SCAN and HSE06, on an earlier build. HSE06 relaxed those starts. To find two states that a downhill path joins, one charge's structure is then given the other charge and relaxed. Each method relaxed both states at those spins, and followed each along the line through the minima, with closed shells kept unpolarised. Lower electronic states were searched for at both minima's structures, and not at the other points. The points take a looser SCF tolerance than the default, which moved a test's energy by under 0.2 meV. Where the carrier leaves its orbital on the defect, the difference of the two curves is extended as a straight line. Levels have Kumagai and Oba's correction (Phys. Rev. B 89, 195205), and count from that method's own band edges. The ions beyond the cell are added, as a second vibration that a point charge displaces, to the relaxation energies, Huang–Rhys factors, light, barriers and cross-sections. Cross-sections follow Alkauskas, Yan and Van de Walle (Phys. Rev. B 90, 075202), on each method's anharmonic curves. All take HSE06's electron–phonon coupling with the bands within 26 meV of the edge, uncorrected for the cell's charge, and a point charge's Sommerfeld factor at HSE06's harmonic mean mass. That analysis is by our own code. There is no spin–orbit coupling, dispersion term, vibrational entropy or narrowing of the gap by vibrations.", "lab_check": {"result": "This kind missed most of the marks that were set before it was compared with measurements. Only its levels passed. The figures are HSE06's, mostly for Si, Ge and GaN, and no gate oxide or silicon nitride was checked.", "levels": "Passed in HSE06 and DD-r²SCAN, and missed in the other two. 55 of 57 were found, and missed by 0.13 eV on average (10% of the gap), and by up to 0.67. DD-r²SCAN's missed by 0.13, HISS's by 0.18 and r²SCAN's by 0.28. Differences within a host missed by 0.14 eV, which is 90% of their mean size, though those over 0.2 eV had the right sign in 93% of pairs. The only three in oxides (Ga₂O₃ and ZnO) were all about 0.4 eV too shallow (34 to 71% of their depth). HSE06's gaps of GaN and AlN are 8% too narrow, and the other hybrids' 5 to 16% too wide. Oxides' gaps may be further off.", "relaxation_energies": "Missed. 20 were too large by 0.17 eV on average (53% of the measured mean), as an offset and not a factor, and the other hybrids' were larger still. In GaN about 0.07 eV of that comes from how the measured ones are defined. Changes within a host were good to 28%, and those over 0.1 eV had the right sign in 96% of pairs. Ten phonon energies were 37% too low, largely as they leave out the ions beyond the cell.", "light": "Missed. All 16 energies were too low, by 0.45 eV on average (17%; DD-r²SCAN's missed by 12% and HISS's by 11%) and by up to 1.3 in ZnO, though changes over 0.2 eV within a host all had the right sign. Ten widths in GaN were within 11% on average, but their order was unreliable.", "cross_sections": "Missed badly. 30 of 44 got a value. The 16 that release under three times their relaxation energy were off by a median factor of 10, and by up to 10⁵. The other 14 were off by a median factor of about 6,000, and by up to 10¹⁰ or more, nearly all too low, as were all 7 at attractive centres.", "barriers": "Missed. The cross-sections' own had a value for only 11, which missed by 0.02 eV on average, or as much as their size. Of the 16 classical barriers on the curves, 8 were under 0.1 eV, and the rest were 0.12 to 2.3 eV. So a high barrier or a small cross-section here doesn't show that the real capture is slow."}, "known_error": "A random sample, of 69 levels of 25 defects, was repeated in HSE06 in a cell about twice as large, at one k-point. In gaps over 2 eV the levels moved by 0.3% of the gap on average, the relaxation energies by 1.5% of their mean and the barriers by 5% of theirs. In narrower gaps those were 1.3%, 7% and 27%, the last mostly in a few cases. Cross-sections typically moved under twofold, but at worst by over 10⁵ (in Ge). By the later, fuller set of those repeats, about one in nine distances between the minima, and one in seven Huang–Rhys factors, moved by 10% or more. Searching 26 crossings in all coordinates changed their barriers by about 20% of their mean, and lowered 5 by over 0.1 eV. In a small cell, VASP's HSE06 repeated 172 sums of the two relaxation energies to 0.3% of their mean in the wider gaps, and to 0.5% in the narrower. In one more it ended in another electronic state, and was 55% higher. A barrier that rests on an extended curve is rough. Searching 61 defects again, with three times the random moves, found a lower state at 7 of their 183 stable charges (4%).", "definitions": "Q is the mass-weighted distance along the straight line from the higher charge's minimum (x = 0) to the lower's (x = 1). A charge's relaxation energy is its energy at the other's structure above its own minimum. Its phonon energy is from the cell's curvature along Q about that minimum, and its Huang–Rhys factor counts the phonons in its relaxation. A barrier on the curves is the least classical energy at which the two states meet, with the carrier at its band's edge. Tunnelling or a crossing off the line can make a real activation energy far lower, and a repulsive centre's field adds to it. Marcus's is (released − λ)²/4λ, for the mean relaxation energy λ, where the two are within twofold. A capture is inverted if it releases more than the final charge's relaxation energy. Light's energies are vertical ones, between the level and that band's edge. They're given where they lie in the gap and both charges keep the carrier on the defect, and don't show that it glows. A width is at half height, for a Gaussian. It takes one vibration along the line for all those in the cell, and so is narrower than they would give wherever soft and stiff ones both take part. A cross-section is for direct capture by many phonons alone, into one final structure, and is the coefficient over √(3kT/m), with the density-of-states mass. It leaves out capture through excited or hydrogen-like states, other vibrations, Auger capture and light, so a real one can be far larger. The carrier is taken to be in its band, though many oxides trap holes by themselves. A host's atom between the sites, with an empty site beside it, has sometimes just swung aside by about 1 Å, with its bonds whole. A small v is a vacancy.", "notes_with_values_in_HSE06_unless_they_name_another_method": ["Some of these results are doubtful; see the notes after them."], "band_gap_eV": {"HSE06": 3.02, "DD-r²SCAN": 4.08, "HISS": 4.04, "r²SCAN": 1.79}, "level_above_valence_band_eV": {"HSE06": 0.96, "DD-r²SCAN": 1.55, "HISS": 1.56, "r²SCAN": -0.01}, "distance_between_the_minima_u½Å": {"HSE06": 3.32, "DD-r²SCAN": 4.0, "HISS": 3.71, "r²SCAN": 3.14}, "longest_move_of_an_atom_Å": {"HSE06": 0.25, "DD-r²SCAN": 0.31, "HISS": 0.27, "r²SCAN": 0.24}, "part_of_each_relaxation_energy_from_ions_beyond_the_cell_eV": 0.26, "states": [{"charge": 3, "net_spin_μB": 1, "structure_in_HSE06": "One N lies 0.50 Å from a 4-fold site of O, with 1 O at 1.34 Å and 2 Ga at 1.96 to 2.01 Å. One O lies between the sites, with 1 N at 1.34 Å, 1 Zn at 2.08 Å and 1 In at 2.29 Å. One H lies between the sites, with 1 O at 0.97 Å. A 4-fold site of O is empty, 2.66 Å from the N, 1.38 Å from the O and 4.70 Å from the H. Of the host's other atoms, these have drawn apart: O–In from 2.21 to 2.98 Å.", "relaxation_is_a_rough_one_from_an_extended_curve_in": "r²SCAN", "relaxation_energy_eV": {"HSE06": 1.29, "DD-r²SCAN": 1.41, "HISS": 1.49, "r²SCAN": 1.1}, "phonon_energy_meV": {"HSE06": 27, "DD-r²SCAN": 24, "HISS": 26, "r²SCAN": 27}, "Huang_Rhys_factor": {"HSE06": 42.0, "DD-r²SCAN": 52.0, "HISS": 51.0, "r²SCAN": 35.0}}, {"charge": 2, "net_spin_μB": 0, "structure_in_HSE06": "One N lies 0.49 Å from a 4-fold site of O, with 1 O at 1.49 Å, 2 Ga at 1.93 to 1.97 Å and 1 Zn at 1.99 Å. One O lies between the sites, with 1 N at 1.49 Å, 1 In at 2.08 Å and 1 Zn at 2.16 Å. One H lies between the sites, with 1 O at 0.97 Å. A 4-fold site of O is empty, 2.53 Å from the N, 1.21 Å from the O and 4.69 Å from the H. Of the host's other atoms, these have drawn apart: O–In from 2.21 to 2.91 Å.", "relaxation_energy_eV": {"HSE06": 1.52, "DD-r²SCAN": 1.61, "HISS": 1.66, "r²SCAN": 1.34}, "phonon_energy_meV": {"HSE06": 35, "DD-r²SCAN": 30, "HISS": 35, "r²SCAN": 33}, "Huang_Rhys_factor": {"HSE06": 40.0, "DD-r²SCAN": 48.0, "HISS": 44.0, "r²SCAN": 37.0}}], "electron_capture": {"reaction": "N_O–H_i(+3) + e⁻ → N_O–H_i(+2)", "centre": "attractive", "energy_released_eV": {"HSE06": 2.06, "DD-r²SCAN": 2.53, "HISS": 2.49, "r²SCAN": 1.8}, "barrier_rests_on_an_extended_curve_in": "r²SCAN", "barrier_on_the_curves_eV": {"HSE06": 0.05, "r²SCAN": 0.04}, "Marcus's_barrier_eV": {"HSE06": 0.08, "DD-r²SCAN": 0.17, "HISS": 0.13, "r²SCAN": 0.07}, "emitted_light_eV": {"HSE06": 0.54, "DD-r²SCAN": 0.92, "HISS": 0.82, "r²SCAN": 0.47}, "its_width_at_0_K_eV": {"DD-r²SCAN": 0.52, "HISS": 0.53}, "absorbed_light_that_frees_the_carrier_eV": {"DD-r²SCAN": 3.94, "HISS": 3.98}, "doubts_on_the_cross_section": "With the coupling at N_O–H_i(+3) instead, HSE06 gives 1.1e-13 cm². An attractive centre often captures much faster through its hydrogen-like states.", "direct_multiphonon_cross_section_at_300_K_cm²": {"HSE06": 1.3e-15, "r²SCAN": 1.6e-15}, "in_HSE06": {"coupling_eV_per_u½Å": 0.0044, "coupling_taken_at": "N_O–H_i(+2)", "Sommerfeld_factor_at_300_K": 21.0, "coefficient_at_300_K_cm³_per_s": 3.1e-08, "cross_section_cm²": {"150 K": 1.5e-15, "450 K": 1.2e-15}, "its_activation_energy_near_300_K_eV": 0.0}}, "hole_capture": {"reaction": "N_O–H_i(+2) + h⁺ → N_O–H_i(+3)", "centre": "repulsive", "energy_released_eV": {"HSE06": 0.96, "DD-r²SCAN": 1.55, "HISS": 1.56, "r²SCAN": -0.01}, "barrier_rests_on_an_extended_curve_in": "r²SCAN", "barrier_on_the_curves_eV": {"HSE06": 0.03, "DD-r²SCAN": 0.0, "HISS": 0.0}, "Marcus's_barrier_eV": {"HSE06": 0.04, "DD-r²SCAN": 0.0, "HISS": 0.0, "r²SCAN": 0.31}, "emitted_light_eV": {"DD-r²SCAN": 0.14, "HISS": 0.06}, "absorbed_light_that_frees_the_carrier_eV": {"HSE06": 2.48, "DD-r²SCAN": 3.17, "HISS": 3.22, "r²SCAN": 1.32}, "doubts_on_the_cross_section": "In HSE06 the curves cross close to the minimum at which the coupling was taken, where a coupling that is linear in the move vanishes, so the cross-section may be off tenfold or more, mostly by being too small. A point charge overstates the repulsion of so heavy or weakly screened a carrier.", "direct_multiphonon_cross_section_at_300_K_cm²": {"HSE06": 5.8e-22, "r²SCAN": "under 1e-24"}, "in_HSE06": {"coupling_eV_per_u½Å": 0.042, "coupling_taken_at": "N_O–H_i(+2)", "Sommerfeld_factor_at_300_K": 1.3e-06, "coefficient_at_300_K_cm³_per_s": 4.7e-15, "cross_section_cm²": {"150 K": 7e-24, "450 K": 4.6e-21}, "its_activation_energy_near_300_K_eV": 0.14}}, "agreement_between_methods": {"the_level_lies": {"in the gap's lower half": "HSE06, DD-r²SCAN and HISS", "outside the gap": "r²SCAN"}, "the_lower_barrier_on_the_curves_is": {"neither, within 0.05 eV or both too high": "HSE06", "the hole's": "DD-r²SCAN and HISS", "the electron's": "r²SCAN"}, "the_electron's_capture_is": {"inverted": "HSE06, DD-r²SCAN, HISS and r²SCAN"}, "the_hole's_capture_is": {"not inverted": "HSE06 and r²SCAN", "inverted": "DD-r²SCAN and HISS"}, "range_of_λ_among_the_hybrids_as_percent_of_its_mean": 11}, "atoms_in_HSE06": {"orbital_that_takes_the_carrier": "By Löwdin's projections at x = 0.5 and one k-point, which can make like atoms differ, it has 52% on N1 (mostly p) and 26% on O1 (mostly p), and 1% on the half of the atoms that is furthest from the defect.", "bonds_and_near_distances_that_change_most_Å_from_+3_to_+2": ["Zn1–N1 2.343 → 1.987", "In1–O1 2.292 → 2.079", "N1–O1 1.343 → 1.494", "Ga3–O6 2.317 → 2.226", "Zn1–O1 2.077 → 2.162", "O5–Ga4 2.093 → 2.020"], "columns": "atom | place at x = 0, in Å from the defect's middle | move to x = 1, in Å | moments at x = 0 and 1, in μB | Bader charges likewise", "nearest_atoms": ["N1 | -0.59 0.47 1.04 | 0.17 0.12 0.03 | 0.56 0.00 | -0.56 -0.95", "O1 | 0.24 0.76 0.02 | 0.08 0.01 -0.24 | 0.26 0.00 | -0.77 -0.90", "H1 | -0.74 -2.77 -0.33 | -0.04 0.03 0.03 | 0.00 0.00 | 0.57 0.57", "O2 | -0.62 -1.82 -0.50 | -0.01 0.01 -0.03 | 0.01 0.00 | -1.27 -1.27", "Ga1 | -0.53 -1.43 1.50 | 0.01 0.14 -0.05 | 0.02 0.00 | 1.94 1.92", "Ga2 | -2.26 1.58 1.19 | 0.10 -0.05 -0.04 | 0.02 0.00 | 1.94 1.93", "Zn1 | 1.35 1.70 1.49 | -0.15 -0.07 0.06 | 0.04 0.00 | 1.33 1.32", "O3 | -2.25 -4.17 -0.75 | 0.00 0.02 0.01 | 0.00 0.00 | -1.31 -1.31", "In1 | -0.68 0.70 -2.08 | 0.00 -0.03 0.04 | 0.02 0.00 | 1.96 1.96", "In2 | 1.11 3.69 -1.59 | -0.01 -0.05 0.02 | 0.00 0.00 | 1.96 1.96", "In3 | 2.88 0.50 -1.76 | -0.06 0.01 0.05 | 0.00 0.00 | 1.94 1.95", "O4 | 1.09 -4.17 -0.61 | 0.00 0.01 0.00 | 0.00 0.00 | -1.33 -1.33", "In4 | -2.33 -2.36 -1.97 | 0.00 0.01 -0.01 | 0.00 0.00 | 1.98 1.98", "In5 | 1.14 -2.31 -1.84 | -0.01 0.01 0.00 | 0.00 0.00 | 1.99 1.99", "O5 | 1.06 -0.30 -2.70 | 0.02 -0.03 -0.08 | 0.01 0.00 | -1.29 -1.31", "O6 | 2.88 0.61 1.56 | -0.02 0.03 0.08 | 0.00 0.00 | -1.33 -1.33", "Ga3 | 2.84 0.62 3.88 | 0.01 0.01 -0.01 | 0.00 0.00 | 1.98 1.99", "Ga4 | 1.09 -0.34 -4.79 | 0.01 -0.01 -0.01 | 0.00 0.00 | 1.99 1.99"]}, "curves_in_HSE06": {"columns": "x | Q in u½Å | the cell's energy in eV above its own minimum, of N_O–H_i(+3) | of N_O–H_i(+2). Brackets mark a point that the curve leaves out, as one charge's electrons are changing their state there or before it, and a dash one that wasn't obtained.", "points": ["-1.81 | -6.00 | 2.563 | –", "-1.28 | -4.24 | 1.372 | (4.175)", "-0.81 | -2.68 | 0.582 | (3.176)", "-0.38 | -1.25 | 0.132 | 2.159", "0.00 | 0.00 | 0.000 | 1.263", "0.25 | 0.83 | 0.061 | 0.756", "0.50 | 1.66 | 0.250 | 0.357", "0.75 | 2.49 | 0.572 | 0.095", "1.00 | 3.32 | 1.028 | 0.000", "1.31 | 4.35 | (1.652) | 0.167", "1.58 | 5.23 | – | 0.628", "1.84 | 6.10 | – | 1.432", "2.09 | 6.94 | – | 2.640"]}, "host_crystal": {"primitive_cell_Å": ["6.6346 0.0248 0.0275", "-1.6479 2.8543 0.0000", "1.6985 0.9806 8.6074"], "supercell_matrix": [[-2, -3, 1], [0, 3, -1], [-1, -3, -1]], "nearest_image_Å": 13.2, "means_over_directions_in_r²SCAN": {"optical_permittivity": 4.05, "static_permittivity": 11.9, "mean_longitudinal_optical_phonon_meV": 70}, "masses_of_one_band_and_valley_in_HSE06": {"electron": {"density_of_states": 0.25, "harmonic_mean": 0.25}, "hole": {"density_of_states": 2.1, "harmonic_mean": 1.7}}}, "notes_on_the_results": {"notes_with_values_in_HSE06_unless_they_name_another_method": ["N_O–H_i(+3) is never the lowest charge (a negative U), by at least 0.13 eV: +5 and 0 are equal at 0.71 eV from the valence band's edge, though their lowest states and its own aren't all on one kind of site.", "This N_O–H_i(+2) lies 0.04 eV above the lowest that was found at that charge. The level between the two charges' lowest states is at 0.92 eV from the valence band's edge.", "N_O–H_i(+2) is never the lowest charge (a negative U), by at least 0.34 eV: +5 and 0 are equal at 0.71 eV from the valence band's edge, though their lowest states and its own aren't all on one kind of site.", "In the search for starts this pair at +3 and +2 lay above its separated parts at every Fermi level, so there it isn't bound, and would last only while they can't move.", "In DD-r²SCAN and HISS an atom ended over 0.25 Å from its start, so the values are for another structure than HSE06's.", "In r²SCAN the level lies outside the gap, so one of the two charges would give up its carrier to a band."]}, "run_times": ["HSE06 relaxation and search for lower electronic states in our DFT code (169 atoms): 363 s on 32 vCPUs (AMD EPYC).", "HSE06 relaxation and search for lower electronic states in our DFT code, 2 runs (169 atoms): 26 to 35 s each on one H100.", "HSE06 in our DFT code: both charges' relaxations, the points of both curves, and the searches for lower electronic states (169 atoms): 199 s on one H100.", "HSE06 relaxation of the perfect supercell, and band edges in the primitive cell, in our DFT code (168 atoms): 20 s on one H200.", "HSE06 electron–phonon couplings with the band edges in our DFT code (169 atoms): 159 s on one H100.", "DD-r²SCAN in our DFT code: both charges' relaxations, the points of both curves, and the searches for lower electronic states (169 atoms): 268 s on one H100.", "DD-r²SCAN relaxation of the perfect supercell, and band edges in the primitive cell, in our DFT code (168 atoms): 27 s on one H200.", "HISS in our DFT code: both charges' relaxations, the points of both curves, and the searches for lower electronic states (169 atoms): 286 s on one H100.", "HISS relaxation of the perfect supercell, and band edges in the primitive cell, in our DFT code (168 atoms): 41 s on one H200.", "r²SCAN in our DFT code: both charges' relaxations, the points of both curves, and the searches for lower electronic states (169 atoms): 1,058 s on 32 vCPUs (AMD EPYC).", "r²SCAN relaxation of the perfect supercell, and band edges in the primitive cell, in our DFT code (168 atoms): 18 s on 32 vCPUs (AMD EPYC)."]}